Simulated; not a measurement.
{"step": "Al(CH3)F* → Al(CH3)* + F*", "face": "Mo(321)", "about": "Part of a network of reactions for the thermal atomic layer deposition of Mo on itself. The slab was cut from the crystal at rev-vdW-DF2's lattice (a = 3.149 Å), and is 8.2 Å thick, with its lowest 45% of atoms held. It has narrow (110) terraces, between close-packed steps. In rev-vdW-DF2's tests of this slab with Cl, CO and an adatom, a finer k-mesh than the energies' moved an energy of adsorption by up to 0.02 eV (0.9%), a wider cell (where the site was the same) by 0.010 eV (0.5%), and more held layers by 0.007 eV (0.4%), where the percentages are of those energies' mean size.", "method": "Plane-wave PAW DFT in our DFT code. rev-vdW-DF2 made the structures and vibrations, from starts that learned potentials proposed, and r²SCAN+rVV10, optB88-vdW and RPBE are single points on those structures. optB88-vdW is close kin to rev-vdW-DF2, so their agreement shows little, and RPBE has no dispersion, so it binds large fragments too weakly. A star marks what is adsorbed. Each fragment is alone in its cell on a clean face, where a film that grows is crowded and rough. Energies are electronic, with no zero-point energy unless they say so. The slab is Mo66, with its lowest 30 atoms held, in a cell of 1.11 nm² by 25 Å, with a dipole correction. Its k-mesh is 2×2 shifted for structures and 3×3 for energies, which are extrapolated from a Gaussian smearing of 0.2 eV. Each energy had a search for lower electronic states. rev-vdW-DF2's also tested for a magnet, and the other methods have spin only where it found one. Wavenumbers are with the slab held still, so by the reduced mass the stretch of a bond to one of its atoms is too low, by up to about half where that atom is much the lighter. Reactants and products are each at their lowest found, and apart, from runs that aren't among those timed here. Atoms count as bonded within 1.22 times the sum of their covalent radii plus 0.1 Å, and hollows of different stacking aren't told apart.", "search": "The learned potential PET-MAD began 18 scans and 40 guesses with the bonds half made, and refined the lowest, which it also tried at 24 other places. Another learned potential climbed from 32 copies of the lowest tops. DFT tried 2 of the lowest paths, and a lower one may exist. Moves between sites and conformers are taken to be faster than the step. One calculator jumped between all these structures, which is the likely cause of any warning on its trajectory's energy.", "known_errors": ["Against 15 barriers of small molecules on Ru, Rh, Ir and NiAl, derived from measurements (three are those of functionals that match molecular beams, one of them RPBE), the mean absolute error was 0.41 eV (46% of the mean size) in rev-vdW-DF2, 0.50 (55%) in r²SCAN+rVV10, 0.35 (39%) in optB88-vdW and 0.16 (18%) in RPBE. On average rev-vdW-DF2 put the 7 from the gas 0.56 eV (77%) too low, the 5 splittings on the surface 0.29 eV (31%) too low and the 3 recombinations 0.28 eV (22%) too high. In rev-vdW-DF2, 29 differences between them of over 0.2 eV (0.87 on average) were 58% off, and 86% had the right sign. So rev-vdW-DF2 missed our pass mark (0.2 eV and 25%, with differences under 50% off and 85% right in sign). RPBE met it. Trends between faces are barely tested. No measured case had a halogen, a precursor or a large ligand, or was on Mo or a silicide.", "In all 26 whole reactions that were checked against tabulated enthalpies (of metal halides, carbonyls and RuO₄), all four methods put the way from the gaseous precursor to the film too far uphill, by a mean 1.6 to 1.9 eV a molecule (47% to 57% of the mean size). Their spread doesn't show this error, and how it's shared among the steps is unknown.", "A random 162 steps were searched again on PET-MAD alone, about three times as hard and from another seed. In rev-vdW-DF2 its top was over 0.1 eV lower (about 14% of a typical barrier) in 24, and that much higher in 11. Only 10 of the lower ones were converged saddles that lead to the products, and those were at most 0.5 eV lower.", "As a test of the program alone, VASP made r²SCAN+rVV10 single points on the same structures for 1099 steps of smaller fragments without spin. Its barriers differed from our DFT code's by a mean 0.004 eV (0.6% of their mean size), and by at most 0.03."], "outcome": "The top is a saddle that was converged on DFT's forces, with a negative curvature along its mode. DFT relaxations from its two sides gave the structures before and after it. Those could stop at 0.05 eV/Å, so either may be a shelf and no true minimum.", "top_above_the_reactants_eV": {"rev-vdW-DF2": 0.09, "r²SCAN+rVV10": 0.1, "optB88-vdW": 0.06, "RPBE": 0.09, "range": "0.04 eV, of values near zero (0.04 eV without RPBE)"}, "reaction_energy_eV": {"rev-vdW-DF2": -0.31, "r²SCAN+rVV10": -0.42, "optB88-vdW": -0.29, "RPBE": -0.26, "range": "0.16 eV, 50% of their mean size (0.13 eV without RPBE)", "signs": "agree"}, "rates": {"about": "By transition-state theory, at kT/h over the highest in free energy of the top and the two sides, with no tunnelling, diffusion or count of equivalent paths. Where two fragments meet, a constant is per site, and is to be multiplied by both coverages. The adsorbate's atoms vibrate harmonically on a rigid slab, with imaginary modes and those under 50 cm⁻¹ raised to that, which understates the entropy of what is loosely bound.", "°C": [200, 300, 400], "forward": {"rev-vdW-DF2_zero_point_change_to_the_top_eV": -0.01, "rev-vdW-DF2_prefactor_over_the_top_at_300_°C_per_s": "4.3e+12", "log10_rate_constant_per_s": {"rev-vdW-DF2": [11.7, 11.9, 12.0], "r²SCAN+rVV10": [11.6, 11.8, 12.0], "optB88-vdW": [12.1, 12.2, 12.3], "RPBE": [11.8, 11.9, 12.1], "range": [0.5, 0.4, 0.3], "range_without_RPBE": [0.5, 0.4, 0.3]}}, "backward": {"rev-vdW-DF2_zero_point_change_to_the_top_eV": 0.0, "rev-vdW-DF2_prefactor_over_the_top_at_300_°C_per_s": "2.0e+13", "log10_rate_constant_per_s": {"rev-vdW-DF2": [9.0, 9.8, 10.3], "r²SCAN+rVV10": [7.8, 8.8, 9.5], "optB88-vdW": [9.5, 10.2, 10.7], "RPBE": [9.6, 10.3, 10.7], "range": [1.8, 1.5, 1.2], "range_without_RPBE": [1.7, 1.4, 1.2]}}}, "in_rev-vdW-DF2": {"apart": {"Al(CH3)F*": "Al to 6 Mo; C to 1 Mo", "Al(CH3)*": "Al to 6 Mo; C to 1 Mo", "F*": "F to 2 Mo"}, "along_the_path": {"before": {"eV_against_the_top_on_the_structures_mesh": 0.0, "parting_Al1–F6_Å": 2.01, "bonded": "Al to 6 Mo; F to 2 Mo"}, "top": {"eV_against_the_top_on_the_structures_mesh": 0.0, "parting_Al1–F6_Å": 2.14, "bonded": "Al to 6 Mo; F to 2 Mo"}, "after": {"eV_against_the_top_on_the_structures_mesh": -0.08, "parting_Al1–F6_Å": 2.91, "bonded": "Al to 5 Mo; F to 2 Mo"}}, "at_the_top": {"bonds_to_the_slab_Å": {"Al1–Mo(s)": [2.69, 2.77, 2.9, 3.06, 3.12, 3.21], "F6–Mo(s)": [2.19, 2.25]}, "own_bonds_Å": {"Al1–C2": 1.97, "C2–H3": 1.1, "C2–H4": 1.1, "C2–H5": 1.1, "Al1–F6": 2.14}, "bader_charge_e": -0.13, "bader_charges_e": {"Al1": 1.37, "C2": -0.69, "H3": -0.01, "H4": 0.01, "H5": 0.0, "F6": -0.81}, "work_function_eV": {"clean": 4.45, "with_it": 4.55}, "d_band_centre_of_the_bonded_atoms_when_clean_eV": -0.2, "largest_move_of_a_slab_atom_Å": 0.11, "wavenumbers_cm-1": "45i 61 89 125 139 164 175 217 364 609 617 655 1153 1386 1395 2927 3005 3020", "structure_Å": "Al1 0.00 0.00 1.00; C2 0.55 0.35 2.86; H3 1.50 0.89 2.90; H4 0.67 -0.60 3.41; H5 -0.21 0.95 3.38; F6 -1.62 -1.22 1.69; Mo(s) -1.04 0.21 -1.46; Mo(s) 0.98 -1.67 -1.36; Mo(s) -0.07 2.60 -0.71; Mo(s) 1.99 0.77 -0.76; Mo(s) -3.03 -0.53 0.08; Mo(s) -1.03 -2.54 0.05"}}, "run_times": ["a search for a fragment's poses with the learned potential PET-MAD (72 atoms): 641 s on 16 vCPUs (Intel Xeon).", "a search for a step's saddles with the learned potential PET-MAD (72 atoms): 860 s on 16 vCPUs (AMD EPYC).", "rev-vdW-DF2 search for a saddle and its ends in our DFT code, with the learned potential PET-MAD choosing the steps (72 atoms): 1,350 s on 16 vCPUs (Intel Xeon).", "rev-vdW-DF2 relaxation of a slab in our DFT code (66 atoms): 29 s on 16 vCPUs (AMD EPYC).", "rev-vdW-DF2 single point on a slab in our DFT code, with a search for lower electronic states, 3 runs (66 to 72 atoms): 16 to 465 s each on 16 vCPUs (AMD EPYC).", "r²SCAN+rVV10 single point on a slab in our DFT code, with a search for lower electronic states, 2 runs (66 to 72 atoms): 117 to 547 s each on 16 vCPUs (AMD EPYC, Intel Xeon).", "optB88-vdW single point on a slab in our DFT code, with a search for lower electronic states, 2 runs (66 to 72 atoms): 36 to 64 s each on 16 vCPUs (AMD EPYC).", "RPBE single point on a slab in our DFT code, with a search for lower electronic states, 2 runs (66 to 72 atoms): 34 to 88 s each on 16 vCPUs (AMD EPYC, Intel Xeon).", "searches for saddles and their ends with a learned potential, and not DFT (72 atoms): 18 s on one shared H100.", "rev-vdW-DF2 force constants of an adsorbate by finite differences in our DFT code (72 atoms): 525 s on 16 vCPUs (AMD EPYC)."]}